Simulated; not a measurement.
{"formula": "Ca8AuAs5", "space_group": "I-4", "property": "electric field gradients and quadrupole couplings", "method": {"name": "r²SCAN+rVV10", "program": "dft", "known_error": "These runs use's own PAW data, which differ from the ground state's."}, "notes": ["The gradients are for atoms at rest. Vzz is the tensor's principal value of largest size. A coupling is the size of eQVzz/h, for the isotope's tabulated quadrupole moment Q (Stone, IAEA, INDC(NDS)-0833, 2021). A site's number counts its element's sites in the structure's order.", "Spin–orbit coupling is left out, which can move the gradients at and beside Au. In our tests it moved some heavy elements' by next to nothing, and Bi's in Bi₂Se₃ by over half.", "The remaining notes are on the crystal's structure and ground state.", "The gap in r²SCAN+rVV10 is typically 20 to 30% too narrow, by our tests.", "With spin–orbit coupling a gap in r²SCAN+rVV10 is usually too narrow, so it needn't be nearer the real one than the gap without."], "values": {"sites": {"Ca1": {"Vzz_1e21_V_per_m2": 2.61, "asymmetry": 0.58, "isotope": "43Ca", "quadrupole_coupling_size_MHz": 2.57, "highest_NQR_line_MHz": 0.532}, "Ca2": {"Vzz_1e21_V_per_m2": 1.25, "asymmetry": 0.53, "isotope": "43Ca", "quadrupole_coupling_size_MHz": 1.23, "highest_NQR_line_MHz": 0.256}, "Au": {"Vzz_1e21_V_per_m2": -3.71, "asymmetry": 0.0, "Vzz_axis": "along c", "isotope": "197Au", "quadrupole_coupling_size_MHz": 49.0, "highest_NQR_line_MHz": 24.5}, "As1": {"Vzz_1e21_V_per_m2": 5.19, "asymmetry": 0.0, "isotope": "75As", "quadrupole_coupling_size_MHz": 39.0, "highest_NQR_line_MHz": 19.5}, "As2": {"Vzz_1e21_V_per_m2": 7.24, "asymmetry": 0.68, "isotope": "75As", "quadrupole_coupling_size_MHz": 54.5, "highest_NQR_line_MHz": 29.3}}}, "structure": {"cell": {"a": 8.938, "c": 8.854}, "sites": [["Ca", "8g", 0.0729, 0.3324, 0.9462], ["Ca", "8g", 0.072, 0.1877, 0.3161], ["Au", "2a", 0, 0, 0], ["As", "2c", 0, 0.5, 0.25], ["As", "8g", 0.1342, 0.2514, 0.6315]], "relaxed_in": "r²SCAN+rVV10", "starting_structure": "a guess, made by putting other elements into another crystal's structure, and relaxing or resizing it with learned potentials"}, "ground_state": {"method": "r²SCAN+rVV10", "program": "dft", "energy_above_hull_meV_per_atom": 0, "magnetic_order": "none"}, "notes_on_the_results": {"notes": ["By Löwdin's projections in the DFT code, Au's d orbitals hold 9.78 electrons, and dxy + dx²−y² − (dxz + dyz)/2 − dz² is −0.01, with z along the axis of Vzz. These counts move charge from anions to cations, so they compare only between sites with like neighbours, and to about 0.03 electron. A positive imbalance makes Vzz more positive, but uneven p orbitals, which aren't counted, often outweigh it.", "The gradient at Au is less sure than the known error says. Those of linear gold(I) were 11 to 38% too small, and those of square-planar gold(III) up to 1.9 mm/s off, most of all where the measured one is near zero."]}, "run_times": {"this_property": ["r²SCAN+rVV10 single point with electric field gradients (14 atoms, 108 k-points): 55 s on 4 vCPUs (Intel Xeon).", "r²SCAN+rVV10 single point (14 atoms, 108 k-points): 44 s on 4 vCPUs (AMD EPYC).", "Together these used 6.6 vCPU-minutes."]}}